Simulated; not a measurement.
{"formula": "Ca2Cu3O4Br2", "space_group": "I4/mmm", "property": "orbital make-up of the electronic states", "method": {"name": "r²SCAN+U (U = 3 eV on Cu), with Löwdin's projections of the states", "program": "our DFT code", "known_error": "In our tests on eleven compounds of Cr to Ni, VASP's U, which acts on other orbitals than our DFT code's, gave the d states 1 to 9 points more of the valence edge, in one made the lowest empty state another band's, and moved the d states' centre up by up to 0.4 eV and the anion's p down by up to 0.6 in the five where those were compared, while another choice of orbitals often changes a share by 10 to 60% of itself."}, "notes": ["Our DFT code projects the states on free atoms' orbitals, made orthogonal by Löwdin's method, and our own script averages over energy, so counts and shares are approximate.", "A shell's centre is the mean energy of the middle 80% of its filled states, over all its element's atoms, and its marks are the means around their 10% and 90% points. Its count includes its share of the bonds, so a formally empty shell has one too.", "What a shell has below the lowest energy that is counted, as in the 2s bands of N, O and F, is left out, so its count can be short.", "Energies are from the valence-band top, and states are counted down to −12 eV. A shell may have gaps between its marks, so its centre is a mean and needn't be a level. Weight in a distant band can pull a mark far out, and the centre too.", "The U lowers the filled states of the shell that it acts on and raises the empty ones, so these figures depend on its size.", "The shares of the highest filled and the lowest empty state are means over any states that are degenerate with them. Those within 0.3 eV can differ, since a flatter band nearby can outweigh that state.", "The rest of the states lies in shells that aren't named, such as most elements' outer s, or in no orbital, as between the atoms. Most metals' empty p shells aren't projected on, so their neighbours' counts and shares take in part of that weight.", "The empty d shell of Ca is projected on for the shares, and not for the counts.", "The d shell of Ca is wide enough to take in part of the neighbours' states, so its weight in the filled states can be too high.", "These states are calculated without spin–orbit coupling, which would split Br 4p.", "The remaining notes are on the crystal's structure and ground state.", "In our tests on ten oxides and oxychlorides of divalent Cu, the gap in r²SCAN with a U missed measured ones by 0.4 eV on average, and was from 1.0 too narrow to 0.4 too wide.", "r²SCAN+U can choose the wrong magnetic order, or give one to a crystal that really has none."], "caution": "The crystal's structure or ground state is in some doubt; see the notes after the results.", "structure": {"cell": {"a": 5.425, "c": 12.572}, "sites": [["Ca", "4e", 0, 0, 0.3744], ["Cu", "2a", 0, 0, 0], ["Cu", "4c", 0, 0.5, 0], ["O", "8h", 0.2558, 0.2558, 0], ["Br", "4d", 0, 0.5, 0.25]], "relaxed_in": "r²SCAN+U (U = 3 eV on Cu)", "starting_structure": "a calculated one from the Open Quantum Materials Database"}, "values": {"filled_shells": {"Cu 3d": {"electrons_per_atom": 9.2, "centre_eV": -3.95, "lower_mark_eV": -6.1, "upper_mark_eV": -1.8}, "O 2p": {"electrons_per_atom": 5.3, "centre_eV": -3.26, "lower_mark_eV": -6.2, "upper_mark_eV": -1.1}, "Br 4p": {"electrons_per_atom": 5.7, "centre_eV": -2.71, "lower_mark_eV": -3.9, "upper_mark_eV": -1.7}}, "shares_within_0.3_eV_of_the_valence_band_top_percent": {"O 2p": 75, "Cu 3d": 20, "Ca 3d": 2, "the rest": 2}, "shares_within_0.3_eV_of_the_conduction_band_bottom_percent": {"Cu 3d": 68, "O 2p": 18, "Br 4p": 1, "Ca 3d": 1, "the rest": 13}, "shares_of_the_highest_filled_state_percent": {"O 2p": 77, "Cu 3d": 19, "Ca 3d": 2, "the rest": 2}, "shares_of_the_lowest_empty_state_percent": {"Cu 3d": 70, "O 2p": 13, "Br 4p": 2, "the rest": 15}, "other_spins_edge_below_the_valence_band_top_eV": 0.29, "other_spins_edge_above_the_conduction_band_bottom_eV": 0.03, "top_and_bottom_have_opposite_spins": false}, "ground_state": {"method": "r²SCAN+U", "program": "our DFT code", "energy_above_hull_meV_per_atom": 22, "magnetic_order": "ferrimagnetic", "kind_of_order_is_decided_in_this_method": false}, "notes_on_the_results": {"notes": ["The remaining notes are on the crystal's structure and ground state.", "The magnetic order is undecided, since the lowest states are too close to rank with confidence.", "The gap depends on the order: in r²SCAN+U and on the same k-points, another state, with opposed spins and no net moment, has a gap that is 0.05 eV narrower.", "The electrons with a U may settle in several states, and this is the lowest that a search found in this cell."]}, "run_times": {"this_property": ["Our DFT code, r²SCAN+U single point with density of states, 2 runs (11 atoms, 5×5×5 k-mesh, 11×11×11 k-mesh for the density of states, spin-polarised): 23 to 68 s each on 16 vCPUs.", "Of these, the runs added for the analysis of the shells (methods run: r²SCAN+U) used 6.1 vCPU-minutes.", "Of these, the runs added for the analysis of the band edges (methods run: r²SCAN+U) used 18 vCPU-minutes.", "A calculation may also rest on runs that weren't added for it."]}}